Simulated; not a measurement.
{"formula": "MgNbNi2Sn2", "space_group": "R3m", "property": "relaxed structure and formation energy", "method": {"name": "r²SCAN", "program": "dft", "known_error": "On alloys and other crystals with few anions or none in our tests, it missed measured formation enthalpies by 0.05 eV per atom and volumes by 1.5% on average."}, "notes": ["A learned potential took the relaxation's first steps, and DFT finished it. No distortion of lower symmetry was looked for, except any that an order of spins or orbitals brings, so the crystal may be unstable against one.", "The values with spin–orbit coupling rest on a further run, with no atom moved. All the others leave it out.", "The hull is built from a list of measured and predicted phases of these elements, in the same method. Most of those were relaxed by a learned potential and then loosely by DFT, which in a few left the potential's cell as it was.", "In our tests the cohesive energies of 22 transition metals missed by 0.4 eV per atom on average, and a compound carries its elements' errors in proportion.", "The states at the Fermi level are averaged over about 0.1 eV.", "A label such as Ni1 counts that element's sites, in the structure's order.", "Our list of phases has no other structure of this formula, so none was compared.", "r²SCAN puts grey tin, the reference for Sn, about 0.1 eV per atom too far below white tin, the metal (against the real difference in Mehl et al., arXiv:2010.07168). So a metal's formation energy can be about 0.1 eV too high for each Sn atom, as our fit to measured intermetallics also finds, with a wide scatter. That changes its energy above the hull only where elemental Sn is a competing phase."], "structure": {"cell": {"a": 4.209, "c": 21.268}, "sites": [["Mg", "3a", 0, 0, 0], ["Nb", "3a", 0, 0, 0.4974], ["Ni", "3a", 0, 0, 0.1276], ["Ni", "3a", 0, 0, 0.6168], ["Sn", "3a", 0, 0, 0.2483], ["Sn", "3a", 0, 0, 0.7457]], "relaxed_in": "r²SCAN", "before_relaxation": {"source": "a calculated one, made by putting other elements into a structure from the Materials Project or the Crystallography Open Database and relaxing it with the learned potential PET-OMat", "space_group": "R3m", "cell": {"a": 4.233, "c": 21.398}, "sites": [["Mg", "3a", 0, 0, 0], ["Nb", "3a", 0, 0, 0.4989], ["Ni", "3a", 0, 0, 0.1274], ["Ni", "3a", 0, 0, 0.6188], ["Sn", "3a", 0, 0, 0.2489], ["Sn", "3a", 0, 0, 0.7461]]}}, "values": {"formation_energy_eV_per_atom": -0.304, "energy_above_hull_meV_per_atom": 0, "cohesive_energy_eV_per_atom": 4.3, "band_gap_eV": 0.0, "states_at_fermi_level_per_eV_per_atom": 0.45, "unenhanced_sommerfeld_coefficient_mJ_per_K2_per_mol_of_atoms": 1.06, "density_g_per_cm3": 7.21, "volume_Å3_per_atom": 18.13, "magnetic_order": "none", "formation_energy_with_spin_orbit_eV_per_atom": -0.304, "band_gap_with_spin_orbit_eV": 0.0, "states_at_fermi_level_with_spin_orbit_per_eV_per_atom": 0.45, "dimensions_of_bonding": 3, "is_polar": true, "nearest_neighbours_Å": {"Nb–Ni": 2.54, "Ni–Sn": 2.54, "Mg–Ni": 2.65}, "neighbours": {"Mg": "4 Ni (3 at 2.65 and 1 at 2.71 Å) and 6 Sn (3 at 2.96 and 3 at 3.03 Å)", "Nb": "4 Ni (1 at 2.54 and 3 at 2.55 Å) and 6 Sn (3 at 3.02 and 3 at 3.03 Å)", "Ni1": "3 Nb at 2.55 Å, 4 Sn (1 at 2.57 and 3 at 2.64 Å) and 1 Mg at 2.71 Å", "Ni2": "1 Nb at 2.54 Å, 4 Sn (3 at 2.54 and 1 at 2.74 Å) and 3 Mg at 2.65 Å", "Sn1": "4 Ni (3 at 2.54 and 1 at 2.57 Å), 3 Nb at 3.02 Å and 3 Mg at 3.03 Å", "Sn2": "4 Ni (3 at 2.64 and 1 at 2.74 Å), 3 Mg at 2.96 Å and 3 Nb at 3.03 Å"}, "lowest_mixture_of_other_formulas": [{"formula": "Nb4Ni5Sn5", "space_group": "I-4", "share_of_atoms": 0.583, "formation_energy_eV_per_atom": -0.295, "structure_is_from": "OQMD"}, {"formula": "Mg2Ni3Sn2", "space_group": "R3m", "share_of_atoms": 0.292, "formation_energy_eV_per_atom": -0.277, "structure_is_from": "OQMD"}, {"formula": "Mg2Sn", "space_group": "Fm-3m", "share_of_atoms": 0.125, "formation_energy_eV_per_atom": -0.26, "structure_is_from": "the Materials Project"}], "energy_above_that_mixture_meV_per_atom": -18}, "notes_on_the_results": {"notes": ["The formation energy is relative to hcp Mg, bcc Nb, ferromagnetic fcc Ni and grey Sn.", "No lower state came from starting with parallel or opposed spins."]}, "run_times": {"relaxation_and_ground_state": ["The learned potential PET-OMat, first guess at the structure, which DFT may not use (6 atoms): 8 s on 4 vCPUs (AMD EPYC).", "r²SCAN single point, 8 runs: from 12 s (6 atoms, 338 k-points, light settings) to 1.9 min (6 atoms, 338 k-points, spin-polarised, light settings) on 4 vCPUs, summing to 5.8 min.", "r²SCAN single point, 2 runs (12 atoms, 196 k-points, spin-polarised, light settings): 54 to 59 s each on 16 vCPUs (AMD EPYC).", "r²SCAN relaxation (6 atoms, 392 k-points, 6 steps): 97 s on 4 vCPUs (Intel Xeon).", "r²SCAN single point with band energies (6 atoms, 500 k-points, bands at 213 k-points): 31 s on 4 vCPUs (AMD EPYC).", "r²SCAN single point with density of states (6 atoms, 196 k-points, 1,568-point k-mesh for the density of states): 31 s on 4 vCPUs (Intel Xeon).", "r²SCAN+SOC single point with density of states (6 atoms, 196 k-points, 1,568-point k-mesh for the density of states): 1.8 min on 16 vCPUs (AMD EPYC).", "Together these used 93 vCPU-minutes."]}}